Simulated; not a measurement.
{"series": "Core levels of the products of the adsorption of SiH(NMe2)3 on metals with adsorbed O", "what_changes": "the metal, with its usual cover of O", "about": "These values are gathered from the members' own records, and the series may have further members that aren't given here. A pair of members is compared in the methods that have both. The methods disagree on it if two put it in opposite orders, each by more than any stated margin, and it's otherwise too close to tell if one is within that margin. Signs are counted likewise. A percentage is null where the mean size is within the margin. Agreement between methods doesn't show that they're right.", "quantities": [{"quantity": "Si 2p3/2 binding energy from the Fermi level, in eV", "methods_and_checks": ["Plane-wave PAW DFT in VASP 6.6.1, as the difference of total energies with and without a core hole, corrected on a surface for the hole's periodic images. Each functional takes the same structure, which r²SCAN+rVV10 in our DFT code relaxed, mostly from a learned potential's proposal. Each element's binding energies are tied to one measured line, so the functionals' agreement on their size shows little, and it's their changes between members that test them. The runs have a frozen core, and on our test molecules r²SCAN's 2p shifts of Al, Si, P and S were on average 6 to 7% larger than all-electron PySCF's, by up to 0.6 eV, and some metals' were off by as large a share or more. A small shift whose initial- and final-state parts nearly cancel can be off by a larger one. A member with unlike atoms of an element gives the sort that its note names. Unless the quantity names an element, that atom can be of another element from one member to the next, as the one that binds comes first. Outside metals each face has its own zero, its vacuum level, so a change of binding energy between faces includes that of their potentials, and spectra wouldn't show it as it stands. Members can differ in their site and coverage, and their own records have the known errors."], "members": [{"member": "Ru(0001), with a quarter layer of O in hcp hollows (2×2)", "note": "2p3/2 of Si in C6H18N3Si, bonded to 3 N, and to O of the surface; its sort is unchecked against measurements", "r²SCAN": 101.72, "RPBE": 101.68, "PBEsol": 101.59}, {"member": "Ir(111), with a quarter layer of O in fcc hollows (2×2)", "note": "2p3/2 of Si in C6H19N3Si, bonded to 3 N, and to O of the surface; its own record has a doubt; its sort is unchecked against measurements. With a hole in every cell the work function is under 2 eV, so the species probably draws too many electrons.", "r²SCAN": 101.96, "RPBE": 101.94, "PBEsol": 101.84}], "agreement": {"margin": 0.1, "all methods": {"on_each_member's_sign": {"agree": 2, "disagree": 0}, "on_each_pair's_order": {"agree": 1, "disagree": 0}}, "RPBE against r²SCAN": {"on_each_member's_sign": {"agree": 2, "disagree": 0}, "on_each_pair's_order": {"agree": 1, "disagree": 0}, "mean_difference": -0.03, "mean_absolute_difference_as_percent_of_the_mean_size": 0.0, "mean_absolute_difference_in_changes_between_members_as_percent_of_their_mean_size": 8.3}, "PBEsol against r²SCAN": {"on_each_member's_sign": {"agree": 2, "disagree": 0}, "on_each_pair's_order": {"agree": 1, "disagree": 0}, "mean_difference": -0.125, "mean_absolute_difference_as_percent_of_the_mean_size": 0.1, "mean_absolute_difference_in_changes_between_members_as_percent_of_their_mean_size": 4.2}}}, {"quantity": "shift from free SiH(NMe2)3's Si bonded to H and 3 N, in eV", "methods_and_checks": ["Plane-wave PAW DFT in VASP 6.6.1, as the difference of total energies with and without a core hole, corrected on a surface for the hole's periodic images. Each functional takes the same structure, which r²SCAN+rVV10 in our DFT code relaxed, mostly from a learned potential's proposal. Each element's binding energies are tied to one measured line, so the functionals' agreement on their size shows little, and it's their changes between members that test them. The runs have a frozen core, and on our test molecules r²SCAN's 2p shifts of Al, Si, P and S were on average 6 to 7% larger than all-electron PySCF's, by up to 0.6 eV, and some metals' were off by as large a share or more. A small shift whose initial- and final-state parts nearly cancel can be off by a larger one. A member with unlike atoms of an element gives the sort that its note names. Unless the quantity names an element, that atom can be of another element from one member to the next, as the one that binds comes first. Outside metals each face has its own zero, its vacuum level, so a change of binding energy between faces includes that of their potentials, and spectra wouldn't show it as it stands. Members can differ in their site and coverage, and their own records have the known errors."], "members": [{"member": "Ru(0001), with a quarter layer of O in hcp hollows (2×2)", "note": "2p3/2 of Si in C6H18N3Si, bonded to 3 N, and to O of the surface; counted from free SiH(NMe2)3's Si bonded to H and 3 N; its sort is unchecked against measurements", "r²SCAN": 0.77, "RPBE": 0.63, "PBEsol": 0.8}, {"member": "Ir(111), with a quarter layer of O in fcc hollows (2×2)", "note": "2p3/2 of Si in C6H19N3Si, bonded to 3 N, and to O of the surface; counted from free SiH(NMe2)3's Si bonded to H and 3 N; its own record has a doubt; its sort is unchecked against measurements. With a hole in every cell the work function is under 2 eV, so the species probably draws too many electrons.", "r²SCAN": 1.51, "RPBE": 1.34, "PBEsol": 1.49}], "agreement": {"margin": 0.1, "all methods": {"on_each_member's_sign": {"agree": 2, "disagree": 0}, "on_each_pair's_order": {"agree": 1, "disagree": 0}}, "RPBE against r²SCAN": {"on_each_member's_sign": {"agree": 2, "disagree": 0}, "on_each_pair's_order": {"agree": 1, "disagree": 0}, "mean_difference": -0.155, "mean_absolute_difference_as_percent_of_the_mean_size": 13.6, "mean_absolute_difference_in_changes_between_members_as_percent_of_their_mean_size": 4.1}, "PBEsol against r²SCAN": {"on_each_member's_sign": {"agree": 2, "disagree": 0}, "on_each_pair's_order": {"agree": 1, "disagree": 0}, "mean_difference": 0.005, "mean_absolute_difference_as_percent_of_the_mean_size": 2.2, "mean_absolute_difference_in_changes_between_members_as_percent_of_their_mean_size": 6.8}}}, {"quantity": "N 1s binding energy from the Fermi level, in eV", "methods_and_checks": ["Plane-wave PAW DFT in VASP 6.6.1, as the difference of total energies with and without a core hole, corrected on a surface for the hole's periodic images. Each functional takes the same structure, which r²SCAN+rVV10 in our DFT code relaxed, mostly from a learned potential's proposal. Each element's binding energies are tied to one measured line, so the functionals' agreement on their size shows little, and it's their changes between members that test them. The runs have a frozen core, and on our test molecules r²SCAN's 2p shifts of Al, Si, P and S were on average 6 to 7% larger than all-electron PySCF's, by up to 0.6 eV, and some metals' were off by as large a share or more. A small shift whose initial- and final-state parts nearly cancel can be off by a larger one. A member with unlike atoms of an element gives the sort that its note names. Unless the quantity names an element, that atom can be of another element from one member to the next, as the one that binds comes first. Outside metals each face has its own zero, its vacuum level, so a change of binding energy between faces includes that of their potentials, and spectra wouldn't show it as it stands. Members can differ in their site and coverage, and their own records have the known errors."], "members": [{"member": "Ru(0001), with a quarter layer of O in hcp hollows (2×2)", "note": "1s of N in C6H18N3Si, bonded to 2 C and Si; its own record has a doubt; its sort is unchecked against measurements. With a hole in every cell the work function is under 2 eV, so the species probably draws too many electrons.", "r²SCAN": 398.9, "RPBE": 398.93, "PBEsol": 399.01}, {"member": "Ir(111), with a quarter layer of O in fcc hollows (2×2)", "note": "1s of N in C6H19N3Si, bonded to 2 C and Si, and to Ir of the surface; its sort is unchecked against measurements", "r²SCAN": 399.35, "RPBE": 399.41, "PBEsol": 399.49}], "agreement": {"margin": 0.1, "all methods": {"on_each_member's_sign": {"agree": 2, "disagree": 0}, "on_each_pair's_order": {"agree": 1, "disagree": 0}}, "RPBE against r²SCAN": {"on_each_member's_sign": {"agree": 2, "disagree": 0}, "on_each_pair's_order": {"agree": 1, "disagree": 0}, "mean_difference": 0.045, "mean_absolute_difference_as_percent_of_the_mean_size": 0.0, "mean_absolute_difference_in_changes_between_members_as_percent_of_their_mean_size": 6.7}, "PBEsol against r²SCAN": {"on_each_member's_sign": {"agree": 2, "disagree": 0}, "on_each_pair's_order": {"agree": 1, "disagree": 0}, "mean_difference": 0.125, "mean_absolute_difference_as_percent_of_the_mean_size": 0.0, "mean_absolute_difference_in_changes_between_members_as_percent_of_their_mean_size": 6.7}}}, {"quantity": "shift from free SiH(NMe2)3's N bonded to 2 C and Si, in eV", "methods_and_checks": ["Plane-wave PAW DFT in VASP 6.6.1, as the difference of total energies with and without a core hole, corrected on a surface for the hole's periodic images. Each functional takes the same structure, which r²SCAN+rVV10 in our DFT code relaxed, mostly from a learned potential's proposal. Each element's binding energies are tied to one measured line, so the functionals' agreement on their size shows little, and it's their changes between members that test them. The runs have a frozen core, and on our test molecules r²SCAN's 2p shifts of Al, Si, P and S were on average 6 to 7% larger than all-electron PySCF's, by up to 0.6 eV, and some metals' were off by as large a share or more. A small shift whose initial- and final-state parts nearly cancel can be off by a larger one. A member with unlike atoms of an element gives the sort that its note names. Unless the quantity names an element, that atom can be of another element from one member to the next, as the one that binds comes first. Outside metals each face has its own zero, its vacuum level, so a change of binding energy between faces includes that of their potentials, and spectra wouldn't show it as it stands. Members can differ in their site and coverage, and their own records have the known errors."], "members": [{"member": "Ru(0001), with a quarter layer of O in hcp hollows (2×2)", "note": "1s of N in C6H18N3Si, bonded to 2 C and Si; counted from free SiH(NMe2)3's N bonded to 2 C and Si; its own record has a doubt; its sort is unchecked against measurements. With a hole in every cell the work function is under 2 eV, so the species probably draws too many electrons.", "r²SCAN": 0.37, "RPBE": 0.25, "PBEsol": 0.4}, {"member": "Ir(111), with a quarter layer of O in fcc hollows (2×2)", "note": "1s of N in C6H19N3Si, bonded to 2 C and Si, and to Ir of the surface; counted from free SiH(NMe2)3's N bonded to 2 C and Si; its sort is unchecked against measurements", "r²SCAN": 1.32, "RPBE": 1.18, "PBEsol": 1.31}], "agreement": {"margin": 0.1, "all methods": {"on_each_member's_sign": {"agree": 2, "disagree": 0}, "on_each_pair's_order": {"agree": 1, "disagree": 0}}, "RPBE against r²SCAN": {"on_each_member's_sign": {"agree": 2, "disagree": 0}, "on_each_pair's_order": {"agree": 1, "disagree": 0}, "mean_difference": -0.13, "mean_absolute_difference_as_percent_of_the_mean_size": 15.4, "mean_absolute_difference_in_changes_between_members_as_percent_of_their_mean_size": 2.1}, "PBEsol against r²SCAN": {"on_each_member's_sign": {"agree": 2, "disagree": 0}, "on_each_pair's_order": {"agree": 1, "disagree": 0}, "mean_difference": 0.01, "mean_absolute_difference_as_percent_of_the_mean_size": 2.4, "mean_absolute_difference_in_changes_between_members_as_percent_of_their_mean_size": 4.2}}}, {"quantity": "C 1s binding energy from the Fermi level, in eV", "methods_and_checks": ["Plane-wave PAW DFT in VASP 6.6.1, as the difference of total energies with and without a core hole, corrected on a surface for the hole's periodic images. Each functional takes the same structure, which r²SCAN+rVV10 in our DFT code relaxed, mostly from a learned potential's proposal. Each element's binding energies are tied to one measured line, so the functionals' agreement on their size shows little, and it's their changes between members that test them. The runs have a frozen core, and on our test molecules r²SCAN's 2p shifts of Al, Si, P and S were on average 6 to 7% larger than all-electron PySCF's, by up to 0.6 eV, and some metals' were off by as large a share or more. A small shift whose initial- and final-state parts nearly cancel can be off by a larger one. A member with unlike atoms of an element gives the sort that its note names. Unless the quantity names an element, that atom can be of another element from one member to the next, as the one that binds comes first. Outside metals each face has its own zero, its vacuum level, so a change of binding energy between faces includes that of their potentials, and spectra wouldn't show it as it stands. Members can differ in their site and coverage, and their own records have the known errors."], "members": [{"member": "Ru(0001), with a quarter layer of O in hcp hollows (2×2)", "note": "1s of C in C6H18N3Si, bonded to 3 H and N; its own record has a doubt; its sort is unchecked against measurements. With a hole in every cell the work function is under 2 eV, so the species probably draws too many electrons.", "r²SCAN": 286.17, "RPBE": 286.22, "PBEsol": 286.09}, {"member": "Ir(111), with a quarter layer of O in fcc hollows (2×2)", "note": "1s of C in C6H19N3Si, bonded to 3 H and N; its sort is unchecked against measurements", "r²SCAN": 285.61, "RPBE": 285.62, "PBEsol": 285.53}], "agreement": {"margin": 0.1, "all methods": {"on_each_member's_sign": {"agree": 2, "disagree": 0}, "on_each_pair's_order": {"agree": 1, "disagree": 0}}, "RPBE against r²SCAN": {"on_each_member's_sign": {"agree": 2, "disagree": 0}, "on_each_pair's_order": {"agree": 1, "disagree": 0}, "mean_difference": 0.03, "mean_absolute_difference_as_percent_of_the_mean_size": 0.0, "mean_absolute_difference_in_changes_between_members_as_percent_of_their_mean_size": 7.1}, "PBEsol against r²SCAN": {"on_each_member's_sign": {"agree": 2, "disagree": 0}, "on_each_pair's_order": {"agree": 1, "disagree": 0}, "mean_difference": -0.08, "mean_absolute_difference_as_percent_of_the_mean_size": 0.0, "mean_absolute_difference_in_changes_between_members_as_percent_of_their_mean_size": 0.0}}}, {"quantity": "shift from free SiH(NMe2)3's C bonded to 3 H and N, in eV", "methods_and_checks": ["Plane-wave PAW DFT in VASP 6.6.1, as the difference of total energies with and without a core hole, corrected on a surface for the hole's periodic images. Each functional takes the same structure, which r²SCAN+rVV10 in our DFT code relaxed, mostly from a learned potential's proposal. Each element's binding energies are tied to one measured line, so the functionals' agreement on their size shows little, and it's their changes between members that test them. The runs have a frozen core, and on our test molecules r²SCAN's 2p shifts of Al, Si, P and S were on average 6 to 7% larger than all-electron PySCF's, by up to 0.6 eV, and some metals' were off by as large a share or more. A small shift whose initial- and final-state parts nearly cancel can be off by a larger one. A member with unlike atoms of an element gives the sort that its note names. Unless the quantity names an element, that atom can be of another element from one member to the next, as the one that binds comes first. Outside metals each face has its own zero, its vacuum level, so a change of binding energy between faces includes that of their potentials, and spectra wouldn't show it as it stands. Members can differ in their site and coverage, and their own records have the known errors."], "members": [{"member": "Ru(0001), with a quarter layer of O in hcp hollows (2×2)", "note": "1s of C in C6H18N3Si, bonded to 3 H and N; counted from free SiH(NMe2)3's C bonded to 3 H and N; its own record has a doubt; its sort is unchecked against measurements. With a hole in every cell the work function is under 2 eV, so the species probably draws too many electrons.", "r²SCAN": 0.25, "RPBE": 0.19, "PBEsol": 0.28}, {"member": "Ir(111), with a quarter layer of O in fcc hollows (2×2)", "note": "1s of C in C6H19N3Si, bonded to 3 H and N; counted from free SiH(NMe2)3's C bonded to 3 H and N; its sort is unchecked against measurements", "r²SCAN": 0.19, "RPBE": 0.03, "PBEsol": 0.15}], "agreement": {"margin": 0.1, "all methods": {"on_each_member's_sign": {"agree": 1, "disagree": 0, "too_close_to_tell": 1}, "on_each_pair's_order": {"agree": 0, "disagree": 0, "too_close_to_tell": 1}}, "RPBE against r²SCAN": {"on_each_member's_sign": {"agree": 1, "disagree": 0, "too_close_to_tell": 1}, "on_each_pair's_order": {"agree": 0, "disagree": 0, "too_close_to_tell": 1}, "mean_difference": -0.11, "mean_absolute_difference_as_percent_of_the_mean_size": 50.0, "mean_absolute_difference_in_changes_between_members_as_percent_of_their_mean_size": null}, "PBEsol against r²SCAN": {"on_each_member's_sign": {"agree": 2, "disagree": 0}, "on_each_pair's_order": {"agree": 0, "disagree": 0, "too_close_to_tell": 1}, "mean_difference": -0.005, "mean_absolute_difference_as_percent_of_the_mean_size": 15.9, "mean_absolute_difference_in_changes_between_members_as_percent_of_their_mean_size": null}}}, {"quantity": "shift from the substrate's own line, of a surface atom that the species has changed, in eV", "methods_and_checks": ["Plane-wave PAW DFT in VASP 6.6.1, as the difference of total energies with and without a core hole, corrected on a surface for the hole's periodic images. Each functional takes the same structure, which r²SCAN+rVV10 in our DFT code relaxed, mostly from a learned potential's proposal. Each element's binding energies are tied to one measured line, so the functionals' agreement on their size shows little, and it's their changes between members that test them. The runs have a frozen core, and on our test molecules r²SCAN's 2p shifts of Al, Si, P and S were on average 6 to 7% larger than all-electron PySCF's, by up to 0.6 eV, and some metals' were off by as large a share or more. A small shift whose initial- and final-state parts nearly cancel can be off by a larger one. A member with unlike atoms of an element gives the sort that its note names. Unless the quantity names an element, that atom can be of another element from one member to the next, as the one that binds comes first. Outside metals each face has its own zero, its vacuum level, so a change of binding energy between faces includes that of their potentials, and spectra wouldn't show it as it stands. Members can differ in their site and coverage, and their own records have the known errors."], "members": [{"member": "Ru(0001), with a quarter layer of O in hcp hollows (2×2)", "note": "3d5/2 of surface Ru bonded to H, O and 9 Ru; its sort is unchecked against measurements", "r²SCAN": 0.05, "RPBE": 0.04, "PBEsol": 0.04}, {"member": "Ir(111), with a quarter layer of O in fcc hollows (2×2)", "note": "4f7/2 of surface Ir bonded to 9 Ir, and to N of the species; its sort is unchecked against measurements", "r²SCAN": -0.16, "RPBE": -0.17, "PBEsol": -0.16}], "agreement": {"margin": 0.1, "all methods": {"on_each_member's_sign": {"agree": 1, "disagree": 0, "too_close_to_tell": 1}, "on_each_pair's_order": {"agree": 1, "disagree": 0}}, "RPBE against r²SCAN": {"on_each_member's_sign": {"agree": 1, "disagree": 0, "too_close_to_tell": 1}, "on_each_pair's_order": {"agree": 1, "disagree": 0}, "mean_difference": -0.01, "mean_absolute_difference_as_percent_of_the_mean_size": 9.5, "mean_absolute_difference_in_changes_between_members_as_percent_of_their_mean_size": 0.0}, "PBEsol against r²SCAN": {"on_each_member's_sign": {"agree": 1, "disagree": 0, "too_close_to_tell": 1}, "on_each_pair's_order": {"agree": 1, "disagree": 0}, "mean_difference": -0.005, "mean_absolute_difference_as_percent_of_the_mean_size": 4.8, "mean_absolute_difference_in_changes_between_members_as_percent_of_their_mean_size": 4.8}}}]}